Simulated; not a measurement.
{"step": "MoOCl4* → MoCl4* + O*", "covered_by": "Al*, 16 in the cell, or 14.3 a nm²", "face": "Mo(110)", "about": "Part of a network of reactions for the thermal atomic layer deposition of Mo on itself. The slab was cut from the crystal at rev-vdW-DF2's lattice (a = 3.149 Å), and is 6.7 Å thick, with its lowest 50% of atoms held. In rev-vdW-DF2's tests of this slab with Cl, CO and an adatom, a finer k-mesh than the energies' moved an energy of adsorption by up to 0.03 eV (1.5%), a wider cell (where the site was the same) by 0.02 eV (0.8%), and more held layers by 0.02 eV (0.9%), where the percentages are of those energies' mean size. ", "method": "Plane-wave PAW DFT in our DFT code. rev-vdW-DF2 made the structures and vibrations, from starts that learned potentials proposed, and r²SCAN+rVV10, optB88-vdW and RPBE are single points on those structures. optB88-vdW is close kin to rev-vdW-DF2, so their agreement shows little. RPBE has no dispersion, so it binds large fragments too weakly, to the slab and to each other. A star marks what is adsorbed. Energies are electronic, with no zero-point energy unless they say so. PET-MAD ran with D3 dispersion. The slab is Mo64, with its lowest 32 atoms held, in a cell of 1.12 nm² by 25 Å, with a dipole correction. Its k-mesh is 2×2 shifted for structures and 3×3 for energies, which are extrapolated from a Gaussian smearing of 0.2 eV. Each energy had a search for lower electronic states. rev-vdW-DF2's also tested for a magnet, and the other methods have spin only where it found one. In a bond or a structure the slab's atoms are marked (s) and the layer's (l), and z is from the slab's highest atom under the layer alone. Atoms count as bonded within 1.22 times the sum of their covalent radii plus 0.1 Å, and hollows of different stacking aren't told apart. Wavenumbers are with the slab held still, so by the reduced mass the stretch of a bond to one of its atoms is too low, by up to about half where that atom is much the lighter. The layer is held still too, so the stretch of a heavy atom's bond to one of its light atoms can be several times too low. The layer serves as the surface. Its atoms stay near their places in the lowest arrangement found in which all touch the slab, and none of the slab's moves by over about 1.8 Å. Each energy is taken against that layer alone. Whatever the equation names is added to the whole layer. Whether such a layer would form, or last at a process's temperature, isn't tested here. Each reactant and product is at its lowest found, in a cell of its own with the whole layer.", "the_layer_alone_in_rev-vdW-DF2": {"copies_by_their_bonds": {"Al to 3 Mo": 16}, "contacts_of_bonding_length_between_copies": {"Al–Al": 48}}, "search": "The learned potential PET-MAD began 18 scans and 40 guesses with the bonds half made, and refined the lowest. DFT tried 3 of its lowest paths, and a lower one may exist. Moves between sites are taken to be faster than the step.", "known_errors": ["Against 15 barriers of small molecules on Ru, Rh, Ir and NiAl, derived from measurements (three are those of functionals that match molecular beams, one of them RPBE), the mean absolute error was 0.41 eV (46% of the mean size) in rev-vdW-DF2, 0.50 (55%) in r²SCAN+rVV10, 0.35 (39%) in optB88-vdW and 0.16 (18%) in RPBE. On average rev-vdW-DF2 put the 7 from the gas 0.56 eV (77%) too low, the 5 splittings on the surface 0.29 eV (31%) too low and the 3 recombinations 0.28 eV (22%) too high. In rev-vdW-DF2, 29 differences between them of over 0.2 eV (0.87 on average) were 58% off, and 86% had the right sign. So rev-vdW-DF2 missed our pass mark (0.2 eV and 25%, with differences under 50% off and 85% right in sign). RPBE met it. Trends between faces are barely tested. No measured case had a halogen, a precursor or a large ligand, or was on Mo or a silicide.", "In all 26 whole reactions that were checked against tabulated enthalpies (of metal halides, carbonyls and RuO₄), all four methods put the way from the gaseous precursor to the film too far uphill, by a mean 1.6 to 1.9 eV a molecule (47% to 57% of the mean size). Their spread doesn't show this error, and how it's shared among the steps is unknown.", "That check is of clean faces. Among spectators only two values were checked, water's binding among O on Ru and CO's barrier to burning among O on Rh (with 0.44 of a layer, against the measured 0.5), and the mean absolute error was 0.18 eV (20% of the mean size) in rev-vdW-DF2, 0.33 (37%) in r²SCAN+rVV10, 0.18 (21%) in optB88-vdW and 0.27 (30%) in RPBE. These are too few for a pass.", "A lower arrangement may exist. A fragment that is no step's reactant has seldom had such a start.", "Of 161 random states and tops on covered faces, a search twice as long from another seed found one lower by over 0.1 eV for 29 (18%), by 1.12 eV at most, and only a higher one for 25. It found one for 1 of the 2 that had none.", "In 14 random cases with no spin in the narrower cells, VASP's r²SCAN+rVV10 gave the saddles' heights over their two ends within 0.008 eV of this program's on average (1.0% of their mean size), and 0.04 eV at worst."], "outcome": "The top is a saddle that was converged on DFT's forces, with a negative curvature along its mode. DFT relaxations from its two sides gave the structures before and after it. Those could stop at 0.05 eV/Å, so either may be a shelf and no true minimum.", "top_above_the_reactants_eV": {"covered": {"rev-vdW-DF2": 0.38, "r²SCAN+rVV10": 0.58, "optB88-vdW": 0.4, "RPBE": 0.49, "range": "0.20 eV, 43% of their mean size (0.20 eV without RPBE)"}, "clean": {"rev-vdW-DF2": 0.16, "r²SCAN+rVV10": 0.18, "optB88-vdW": 0.12, "RPBE": 0.12}}, "top_above_the_free_molecule_eV": {"covered": {"rev-vdW-DF2": -3.78, "r²SCAN+rVV10": -4.44, "optB88-vdW": -3.9, "RPBE": -2.05, "range": "2.39 eV, 67% of their mean size (0.66 eV without RPBE)", "signs": "agree"}, "clean": {"rev-vdW-DF2": -5.92, "r²SCAN+rVV10": -6.61, "optB88-vdW": -5.86, "RPBE": -3.76}}, "rise_of_the_top_from_the_clean_face_eV": {"rev-vdW-DF2": 2.14, "r²SCAN+rVV10": 2.17, "optB88-vdW": 1.97, "RPBE": 1.71, "range": "0.46 eV, 23% of their mean size (0.20 eV without RPBE)", "signs": "agree"}, "rates": {"about": "By transition-state theory, at kT/h over the highest in free energy of the top and the two sides, with no tunnelling, diffusion or count of equivalent paths. Where two fragments meet, a constant is per site, and is to be multiplied by both coverages. The adsorbate's atoms vibrate harmonically on a rigid slab, with imaginary modes and those under 50 cm⁻¹ raised to that, which understates the entropy of what is loosely bound. They leave out the layer's own vibrations and the entropy of its arrangements. The products apart have no energy here, so no rise to them is counted.", "°C": [200, 300, 400], "forward": {"rev-vdW-DF2_zero_point_change_to_the_top_eV": -0.02, "rev-vdW-DF2_prefactor_over_the_top_at_300_°C_per_s": "2.5e+12", "log10_rate_constant_per_s": {"rev-vdW-DF2": [8.5, 9.2, 9.7], "r²SCAN+rVV10": [6.3, 7.4, 8.2], "optB88-vdW": [8.3, 9.0, 9.5], "RPBE": [7.3, 8.2, 8.9], "range": [2.2, 1.8, 1.5], "range_without_RPBE": [2.2, 1.8, 1.5]}}, "from_the_gas": {"about": "Of an ideal gas that is trapped at every collision, and then either leaves or takes this step, on 15 sites a nm².", "collisions_per_site_and_s_at_10_Pa": [5100.0, 4600.0, 4300.0], "log10_chance_per_collision": {"rev-vdW-DF2": [0.0, 0.0, 0.0], "r²SCAN+rVV10": [0.0, 0.0, 0.0], "optB88-vdW": [0.0, 0.0, 0.0], "RPBE": [0.0, 0.0, 0.0], "range": [0.0, 0.0, 0.0], "range_without_RPBE": [0.0, 0.0, 0.0]}}}, "in_rev-vdW-DF2": {"apart": {"MoOCl4*": "Mo to 1 Al; Cl to 1 Al (×3); O to 2 Al", "MoCl4*": "Mo to 4 Al; Cl to 1 Al (×4)"}, "along_the_path": {"before": {"eV_against_the_top_on_the_structures_mesh": 0.0, "parting_Mo1–O6_Å": 2.36, "bonded": "Mo to 4 Al; Cl to 1 Al (×2); Cl to 2 Al; O to 3 Al"}, "top": {"eV_against_the_top_on_the_structures_mesh": 0.0, "parting_Mo1–O6_Å": 2.5, "bonded": "Mo to 4 Al; Cl to 1 Al (×2); Cl to 2 Al; O to 3 Al"}, "after": {"eV_against_the_top_on_the_structures_mesh": -1.02, "parting_Mo1–O6_Å": 3.55, "bonded": "Mo to 3 Al; Cl to 1 Al (×4); O to 3 Al"}}, "at_the_top": {"bonds_to_the_slab_Å": {"Mo1–Al(l)": [2.58, 2.65, 2.8, 2.89], "Cl2–Al(l)": [2.4], "Cl3–Al(l)": [2.39], "Cl4–Al(l)": [2.55, 2.61], "O6–Al(l)": [1.86, 1.91, 1.91]}, "own_bonds_Å": {"Mo1–Cl2": 2.44, "Mo1–Cl3": 2.54, "Mo1–Cl4": 2.57, "Mo1–Cl5": 2.34, "Mo1–O6": 2.5}, "bader_charge_e": -4.09, "bader_charges_e": {"Mo1": 0.28, "Cl2": -0.69, "Cl3": -0.71, "Cl4": -0.73, "Cl5": -0.52, "O6": -1.73}, "work_function_eV": {"the_layer_alone": 4.59, "with_it": 5.37}, "moment_of_the_cell_μB": 1.02, "wavenumbers_cm-1": "26 44 62 76 109 126 137 139 150 159 174 214 249 267 334 348 374 396", "structure_Å": "Mo1 0.00 0.00 4.14; Cl2 -2.29 0.70 4.62; Cl3 -0.70 -2.41 4.50; Cl4 0.49 2.51 4.37; Cl5 1.25 -0.31 6.10; O6 2.22 0.34 3.06; Al(l) -0.95 -1.61 2.27; Al(l) -1.84 0.96 2.27; Al(l) 1.73 -1.31 2.23; Al(l) 0.89 1.29 2.10; Al(l) 0.02 3.84 2.24; Al(l) 3.67 1.12 2.19"}}, "doubts": ["Some of these results are doubtful; see the notes after them."], "notes_on_the_results": {"doubts": ["On PET-MAD 27 of 112 starts of MoOCl4* broke up, so it may split as it lands. Its state is only the lowest that stayed whole.", "In rev-vdW-DF2 2 of 4 starts of MoOCl4* on the clean face didn't stay as they were. The lowest of those became MoOCl2* + 2 Cl*, 1.17 eV below the given state, which may be short-lived.", "On PET-MAD 63 of 64 starts of MoOCl4* on the clean face broke up, so it may split as it lands. Its state is only the lowest that stayed whole.", "On PET-MAD 29 of 112 starts of MoCl4* broke up, so it may split as it lands. Its state is only the lowest that stayed whole.", "In rev-vdW-DF2 4 of 5 starts of MoCl4* on the clean face didn't stay as they were. The lowest of those became MoCl2* + 2 Cl*, 0.98 eV below the given state, which may be short-lived.", "On PET-MAD 63 of 64 starts of MoCl4* on the clean face broke up, so it may split as it lands. Its state is only the lowest that stayed whole.", "On a rigid slab the saddle has no imaginary mode, so its lowest one is left out of the rates."]}, "run_times": ["a search for a fragment's layers with the learned potential PET-MAD (82 atoms): 610 s on 16 vCPUs (AMD EPYC).", "anneals by molecular dynamics, and relaxations with a learned potential, and not DFT (80 atoms): 119 s on one shared H100.", "relaxations with a learned potential, and not DFT (80 atoms): 1 s on one shared H100.", "rev-vdW-DF2 relaxation of a slab in our DFT code, 3 runs (80 atoms): 33 to 136 s each on 16 vCPUs (AMD EPYC, Intel Xeon).", "rev-vdW-DF2 single point on a slab in our DFT code, with a search for lower electronic states, 4 runs (80 to 86 atoms): 21 to 1,212 s each on 16 vCPUs (AMD EPYC, Intel Xeon).", "a search for a fragment's poses with the learned potential PET-MAD (86 atoms): 2,286 s on 16 vCPUs (Intel Xeon).", "a search for a step's saddles with the learned potential PET-MAD (86 atoms): 1,648 s on 16 vCPUs (AMD EPYC).", "rev-vdW-DF2 search for a saddle and its ends in our DFT code, with the learned potential PET-MAD choosing the steps (86 atoms): 2,072 s on 16 vCPUs (AMD EPYC).", "r²SCAN+rVV10 single point on a slab in our DFT code, with a search for lower electronic states, 2 runs (80 to 86 atoms): 193 to 826 s each on 16 vCPUs (AMD EPYC, Intel Xeon).", "optB88-vdW single point on a slab in our DFT code, with a search for lower electronic states, 2 runs (80 to 86 atoms): 53 to 701 s each on 16 vCPUs (AMD EPYC, Intel Xeon).", "RPBE single point on a slab in our DFT code, with a search for lower electronic states, 2 runs (80 to 86 atoms): 50 to 569 s each on 16 vCPUs (AMD EPYC, Intel Xeon).", "rev-vdW-DF2 force constants of an adsorbate by finite differences in our DFT code (86 atoms): 2,368 s on 16 vCPUs (Intel Xeon)."]}